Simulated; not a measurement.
{"formula": "Ga2S3", "space_group": "Cm", "property": "Pockels effect", "method": {"name": "r²SCAN perturbation theory for χ⁽²⁾, the Raman tensors and the Born charges, and r²SCAN+rVV10 finite displacements for the vibrations at Γ, in a clamped cell at 0 K and at low optical frequency", "program": "The DFT code, with our own scripts for combining those by Veithen, Gonze and Ghosez's formula", "known_error": "In our tests on ten bulk crystals with gaps over 1.5 eV in r²SCAN, a main entry was typically 16% from the measured one and 0.6 to 1.3 times it, but three or four times off against films of AlN and GaN, and other entries were rougher."}, "notes": ["r is in Voigt's notation, with x along a, y along b and z normal to both. Symmetry gives the entries that aren't listed, and all change sign in the inverted crystal.", "Each largest value is over all polarisations of the light and directions of the field. The field's sense, which isn't given, is the one that makes r positive, and its parts' signs follow that.", "A field E changes the refractive index n by −n³rE/2.", "The electrons' and the ions' parts are given for the six largest entries only.", "The remaining notes are on the crystal's structure and ground state.", "The gap in r²SCAN+rVV10 is typically 20 to 30% too narrow, by our tests."], "caution": "The crystal's structure or ground state is in some doubt; see the notes after the results.", "values": {"largest_r_pm_per_V": 2.59, "largest_n3r_pm_per_V": 28.9, "largest_n3r_over_the_permittivity_along_the_field_pm_per_V": 3.44, "of_the_largest_r": {"light_polarised": "at θ = 65° from z and φ = 53° from x", "field": "at θ = 87° from z and φ = −110° from x", "electrons_part_pm_per_V": 1.59, "ions_part_pm_per_V": 1.01, "clamped_permittivity_along_the_field": 10.2, "vibrations_that_give_most": [{"frequency_cm-1": 66, "part_pm_per_V": 0.78, "kinetic_energy": "61% on S and 39% on Ga"}, {"frequency_cm-1": 262, "part_pm_per_V": 0.39, "kinetic_energy": "79% on S and 21% on Ga"}]}, "of_the_largest_n3r_over_the_permittivity": {"light_polarised": "at θ = 48° from z and φ = 180° from x", "field": "at θ = 45° from z and φ = 180° from x", "refractive_index": 2.172, "r_pm_per_V": 2.25, "electrons_part_pm_per_V": 1.64, "ions_part_pm_per_V": 0.61, "clamped_permittivity_along_the_field": 6.7, "vibrations_that_give_most": [{"frequency_cm-1": 152, "part_pm_per_V": 0.75, "kinetic_energy": "62% on Ga and 38% on S"}, {"frequency_cm-1": 252, "part_pm_per_V": 0.31, "kinetic_energy": "70% on S and 30% on Ga"}]}, "r_pm_per_V": {"r62": -1.87, "r42": -1.57, "r31": 1.52, "r53": 1.49, "r13": -1.36, "r33": 1.33, "r21": -1.26, "r51": -0.97, "r23": -0.74, "r11": -0.18}, "electrons_parts_pm_per_V": {"r62": -1.31, "r42": -0.54, "r31": 1.19, "r53": 1.27, "r13": -0.92, "r33": 1.57}, "ions_parts_pm_per_V": {"r62": -0.56, "r42": -1.03, "r31": 0.33, "r53": 0.22, "r13": -0.44, "r33": -0.24}, "refractive_indices_for_light_polarised": {"at θ = 82° from z and φ = 180° from x": 2.143, "at θ = 8° from z and φ = 0° from x": 2.244, "along b": 2.269}}, "structure": {"cell": {"a": 15.758, "b": 3.666, "c": 8.907, "beta": 114.42}, "sites": [["Ga", "2a", 0, 0, 0], ["Ga", "2a", 0.0603, 0, 0.418], ["Ga", "2a", 0.296, 0, 0.6751], ["Ga", "2a", 0.6419, 0, 0.8133], ["S", "2a", 0.1999, 0, 0.4146], ["S", "2a", 0.2399, 0, 0.8783], ["S", "2a", 0.5289, 0, 0.5553], ["S", "2a", 0.5967, 0, 0.0264], ["S", "2a", 0.8942, 0, 0.7275], ["S", "2a", 0.9368, 0, 0.1767]], "relaxed_in": "r²SCAN+rVV10", "starting_structure": "a calculated one from the Alexandria database"}, "ground_state": {"method": "r²SCAN+rVV10", "program": "dft", "energy_above_hull_meV_per_atom": 21, "magnetic_order": "none"}, "notes_on_the_results": {"notes": ["The electrons' response keeps r²SCAN's own gap, which is about 2.0 eV on its k-mesh, though a mesh can miss the band edges. The cell is clamped, as above its acoustic resonances, so the part that a piezoelectric strain adds is left out.", "The product n³r is largest for about the same light and field as r.", "The remaining notes are on the crystal's structure and ground state.", "The crystal lies 21 meV per atom above another structure of this formula, a measured one (COD 8101056) in space group Cc."]}, "run_times": {"this_property": ["r²SCAN DFPT Raman tensors and χ⁽²⁾ with their ground state (10 atoms, 147 k-points, 400-point k-mesh for the density and further k-points of its own for the field's response): 3.2 min on 16 vCPUs (AMD EPYC).", "r²SCAN+rVV10 finite-difference Γ-point phonons with their ground state (10 atoms, 81 k-points): 88 s on 16 vCPUs (AMD EPYC).", "r²SCAN DFPT permittivity and Born charges with their ground state (10 atoms, 81 k-points, further k-points of its own for the field's response): 31 s on 16 vCPUs (AMD EPYC).", "Together these used 84 vCPU-minutes."]}}